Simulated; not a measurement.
{"formula": "Ga3AlN4", "space_group": "Pm", "property": "point defect", "of": {"defect": "Mg on Al's site"}, "method": {"name": "DD-RSH-CAM supercell at one k-point, with the atoms held where r²SCAN left them after a search in PBEsol, and corrected for its size", "program": "VASP 6.6.1, with our DFT code for the band gap and the permittivities, and pydefect 0.10.1 for the correction", "known_error": "Four deep acceptors' levels were 0.4 to 1.2 eV deeper than measured."}, "notes": ["Charges from +1 to −1 were calculated, in a supercell of 64 atoms whose images lie 9.8 Å apart. There, at one mean-value k-point, away from Γ, VASP relaxed eight defect structures with PBEsol, and then, with r²SCAN, the best at each charge that the defect held. A relaxation stops, often at its first step in the second functional, once it is predicted to gain under 4 meV more in the first or 8 meV in the second, and that gain is counted. One that runs out of steps may have up to 50 meV left. The size correction (after Kumagai and Oba) uses a static permittivity of 9.0 to 10.1 by axis.", "Only the nearest neighbours are listed, so longer bonds may be left out.", "The remaining notes are on the crystal's structure and ground state.", "The gap in r²SCAN is typically 20 to 30% too narrow, by our tests."], "values": {"host_band_gap_eV": 4.25, "stable_charges": [0, -1], "further_charges_may_be_stable": true, "transition_levels": [{"charges": "0/-1", "above_valence_band_eV": 0.75, "below_conduction_band_eV": 3.5}]}, "structure": {"cell": {"a": 5.139, "b": 3.163, "c": 5.477, "beta": 90.04}, "sites": [["Ga", "1a", 0, 0, 0], ["Ga", "1a", 0.4994, 0, 0.6653], ["Ga", "1b", 0.0001, 0.5, 0.4964], ["Al", "1b", 0.4987, 0.5, 0.1642], ["N", "1a", 0.3819, 0, 0.0055], ["N", "1a", 0.879, 0, 0.6653], ["N", "1b", 0.3798, 0.5, 0.4909], ["N", "1b", 0.8675, 0.5, 0.1642]], "relaxed_in": "r²SCAN", "starting_structure": "a calculated one from the Materials Project"}, "ground_state": {"method": "r²SCAN", "program": "our DFT code", "energy_above_hull_meV_per_atom": 4, "magnetic_order": "none"}, "notes_on_the_results": {"notes": ["VASP then ran DD-RSH-CAM on two of the defect's structures and on the perfect cell, with the atoms held. Those are the states that were stable in r²SCAN or might become so, and the hybrid hasn't tested any other charge. The valence-band top is the perfect cell's highest level, moved by r²SCAN's step from its k-point to the true top, and the gap of 4.3 eV is DD-RSH-CAM's by our DFT code. DD-RSH-CAM's share of exact exchange falls from 100% at short range to 20% at long range, which is the inverse of the crystal's electronic permittivity, and is half way between at 0.3 Å.", "As the Fermi level rises through the gap, the defect's charge goes from 0 to −1. (0/−1) lies 0.75 eV above the valence-band top and 3.50 eV below the conduction-band bottom. No positive state was found to be stable in the gap (but no starting structure put a second hole into the first one's distortion).", "Counting from the valence-band top, the study from r²SCAN's energies, in HSE06's gap of 3.7 eV, has (0/−1) at 0.49 eV. That puts (0/−1) 3.23 eV below HSE06's conduction-band bottom. That study's energy at a charge of 0 isn't plain r²SCAN's, whose self-interaction tends to spread a carrier. The trapped hole's energy is taken from its orbital, as calculated in the same structure without that carrier.", "At a charge of −1, it has 4 N at 2.03 Å, where Al had 4 N at 1.90 Å. At a charge of 0, with one unpaired electron and 62% of the atoms' spin on one N, it has 4 N at 2.00 to 2.18 Å, where Al had 4 N at 1.90 Å.", "With self-interaction taken out, the study in r²SCAN traps a hole 0.49 eV from the valence-band top, at a charge of 0. Methods can differ by half an eV or more on such a carrier, even on one structure.", "The remaining notes are on the crystal's structure and ground state.", "An estimate puts this formula's other structure higher. It rests on a stored DFT result in our DFT code's r²SCAN."]}, "run_times": {"this_property": ["Our DFT code, r²SCAN DFPT permittivity and Born charges with their ground state (8 atoms, 168 k-points, further k-points of its own for the field's response): 1.9 min on 4 vCPUs (AMD EPYC 7571).", "Our DFT code, RPA@r²SCAN dielectric matrix at one q-point with its ground state (8 atoms, 4 k-points, 799 empty bands, 150 eV screening cutoff): 26 s on 4 vCPUs (Intel Xeon).", "Our DFT code, DD-RSH-CAM single point (8 atoms, 108 k-points): 16 s on 16 vCPUs (AMD EPYC).", "Our DFT code, DD-RSH-CAM's screened stand-in single point with band energies (8 atoms, 108 k-points, bands at 1 k-point): 38 s on 16 vCPUs (AMD EPYC).", "Our DFT code, r²SCAN single point (8 atoms, 90 k-points): 5 s on 4 vCPUs (AMD EPYC 9R45).", "Our DFT code, HSE06 single point with band energies (8 atoms, 108 k-points, bands at 1 k-point): 26 s on 16 vCPUs (Intel Xeon).", "Our DFT code, r²SCAN single point with band energies (8 atoms, 216 k-points, bands at 4 k-points): 6 s on 4 vCPUs (AMD EPYC 9R45).", "Our DFT code, r²SCAN DFPT Γ-point phonons, permittivity and Born charges with their ground state (8 atoms, 168 k-points, further k-points of its own for the field's response): 50 s on 4 vCPUs (Intel Xeon Platinum 8488C).", "pydefect, finite-size charge corrections, 12 runs: 2 to 3 s each on 4 vCPUs, summing to 25 s.", "Its runs, timed or not, include those on the perfect crystal, and the semilocal search for the defect's structures."]}}